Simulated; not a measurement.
{"formula": "RbNa2CrH6", "space_group": "Pnnm", "property": "effective masses", "method": {"name": "r²SCAN without spin–orbit coupling or phonons, as the bare bands' conductivity masses, averaged over each edge's carriers at 300 K", "program": "The DFT code and BoltzTraP2 26.3.1", "known_error": "We have no test on magnets or on bands as narrow as its holes', whose masses depend strongly on the functional, and whose real carriers often hop as small polarons."}, "notes": ["A carrier's mass is the harmonic mean over directions.", "The distance to the next band is the least at one k-point, among the states within 0.1 eV of the edge.", "A density-of-states mass is that of one band with both spins which would hold as many carriers.", "Spin–orbit coupling splits a degenerate valence top, and can make the holes' density-of-states mass lighter.", "The moments are held in their order, which a real crystal may have lost at 300 K. Another order, even of nearly the same energy, can halve or double a heavy mass.", "Values are capped at 50 mₑ. A heavier mass is only rough, and the interpolation's noise can make it far too light.", "Coordinates of k are in the reciprocal axes of the conventional cell.", "The remaining notes are on the crystal's structure and ground state.", "r²SCAN can choose the wrong magnetic order, or give one to a crystal that really has none."], "caution": "Some of these results are doubtful; see the notes after them.", "structure": {"cell": {"a": 5.515, "b": 6.037, "c": 8.106}, "sites": [["Rb", "2a", 0, 0, 0], ["Na", "4f", 0, 0.5, 0.2167], ["Cr", "2b", 0, 0, 0.5], ["H", "4g", 0.2222, 0.3768, 0], ["H", "8h", 0.1116, 0.1793, 0.348]], "relaxed_in": "r²SCAN", "starting_structure": "a calculated one from the Alexandria database"}, "values": {"electron_mass_mₑ": 0.72, "electron_masses_by_direction_mₑ": {"along b": 0.49, "along a": 0.76, "along c": 1.2}, "electron_density_of_states_mass_mₑ": 0.47, "effective_density_of_conduction_states_at_300_K_per_cm3": 8.2e+18, "conduction_bottom_at": "Γ", "distance_to_the_next_conduction_band_of_its_spin_eV": 0.55, "distance_to_the_conduction_bottom_of_the_other_spin_eV": 0.61, "hole_mass_mₑ": "over 50", "hole_masses_by_direction_mₑ": {"along b": 24, "along c": "over 50", "along a": "over 50"}, "hole_density_of_states_mass_mₑ": 30, "effective_density_of_valence_states_at_300_K_per_cm3": 4.1e+21, "valence_top_at": "zone-boundary point k = (0, 0.5, 0.5)", "distance_to_the_next_valence_band_of_its_spin_eV": 0.0, "distance_to_the_valence_top_of_the_other_spin_eV": 0.44}, "ground_state": {"method": "r²SCAN", "program": "dft", "energy_above_hull_meV_per_atom": 33, "magnetic_order": "ferromagnetic"}, "notes_on_the_results": {"notes": ["Holes, whose edge lies at the zone-boundary point k = (0, 0.5, 0.5): 23.9 mₑ along b, 150 along c and 170 along a, with a harmonic mean of 55. Their density-of-states mass, that of one band with both spins which would hold as many carriers as all their valleys do, is 29.9 mₑ. Two bands of one spin meet at the edge, to within 5 meV. The other spin's edge lies about 0.44 eV lower.", "HSE06 puts the valence top at Γ, so the holes' masses may differ from these.", "The remaining notes are on the crystal's structure and ground state.", "Without a U, the gap in r²SCAN of a compound with moments on an open d shell can be several times too narrow."]}, "run_times": {"this_property": ["r²SCAN single point with band energies, 6 runs (20 atoms, 192 k-points, spin-polarised): from 22 s (bands at 136 k-points) to 35 s (bands at 320 k-points) on 16 vCPUs (Intel Xeon), summing to 2.6 min.", "BoltzTraP2, band interpolation and Boltzmann transport (20 atoms, 9 bands, 262 irreducible k-points): 3 s on 4 vCPUs (AMD EPYC).", "Together these used 42 vCPU-minutes."]}}